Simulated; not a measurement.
{"formula": "AlV2F9", "space_group": "P-3m1", "property": "band gap and magnetic moments under pressure", "method": {"name": "r²SCAN+U (U = 1 eV on V), from cells of slightly less and more volume with the shape and atoms relaxed, at 0 K", "program": "dft", "known_error": "In our tests of r²SCAN on nine mostly stiff crystals without moments, the gap's dE/d ln V was on average 1.0 eV from the measured one and its dE/dP 7 meV per GPa, though a soft crystal's error per GPa can be many times that, and those tests say nothing of a magnet's slopes."}, "notes": ["The remaining notes are on the crystal's structure and ground state.", "In our tests on five chlorides and bromides, the gap in r²SCAN with a U was up to 1.5 eV too narrow. We have tested no fluoride, whose gap may be several eV too narrow.", "r²SCAN+U can choose the wrong magnetic order, or give one to a crystal that really has none."], "caution": "Some of these results are doubtful; see the notes after them.", "structure": {"cell": {"a": 5.348, "c": 6.552}, "sites": [["Al", "1a", 0, 0, 0], ["V", "2d", "1/3", "2/3", 0.3238], ["F", "3f", 0.5, 0, 0.5], ["F", "6i", 0.1597, 0.8403, 0.1575]], "relaxed_in": "r²SCAN+U (U = 1 eV on V)", "starting_structure": "a calculated one, made by putting other elements into a structure from the Materials Project or the Crystallography Open Database and relaxing it with the learned potential PET-OMat"}, "values": {"gap_slope_with_pressure_meV_per_GPa": -10.2, "gap_slope_with_log_volume_eV": 1.23, "least_direct_gap_slope_with_log_volume_eV": 0.65, "log_moment_slope_with_log_volume": 0.09, "hydrostatic_bulk_modulus_GPa": 120}, "ground_state": {"method": "r²SCAN+U", "program": "dft", "energy_above_hull_meV_per_atom": 24, "band_gap_eV": 1.66, "magnetic_order": "antiferromagnetic", "kind_of_order_is_decided_in_this_method": false}, "notes_on_the_results": {"notes": ["With 2% less and more volume (steps of 0.02 in ln V), and the shape and atoms relaxed, in the same magnetic order, the pressure changes by +2.51 and −2.30 GPa, which is a bulk modulus of 120 GPa. Each 1% of volume changes a by 0.34% and c by 0.32%.", "The r²SCAN+U gap changes by −25 meV when squeezed and by +24 meV when stretched, so dE/d ln V is 1.23 eV and dE/dP is −10.2 meV per GPa.", "The least direct gap changes by −13 meV when squeezed and by +13 meV when stretched, so its dE/d ln V is 0.65 eV and its dE/dP is −5.4 meV per GPa.", "The integral of the spin density's size, which is 0.34 μB per atom, changes by −0.18% when squeezed and by +0.18% when stretched, so d ln m/d ln V is 0.09.", "A slope of under 1 eV in the volume is within the method's error, so even its sign is unsure.", "The remaining notes are on the crystal's structure and ground state.", "The magnetic order is undecided, since a last start reached a state below the one that is given, and no other orders were tried there.", "Relaxed from bonds that are long and short in turn from ion to ion, which the starting structure's symmetry forbids, the crystal reaches a state with parallel spins that lies 7.2 meV per V below the state that is given, with a gap of about 1.5 eV. That shifts atoms by up to 0.10 Å, and the gain includes any tilts or other moves that come with it. So it would distort, and the values are the undistorted crystal's."]}, "run_times": {"this_property": ["r²SCAN+U relaxation in a fixed cell, 5 runs (12 atoms, 288 k-points, spin-polarised): from 10 s (1 step) to 20 s (4 steps) on 16 vCPUs (AMD EPYC), summing to 77 s.", "r²SCAN+U single point with band energies, 3 runs (12 atoms, 288 k-points, bands at 24 k-points, spin-polarised): 9 to 15 s each on 16 vCPUs (AMD EPYC), summing to 36 s.", "Together these used 30 vCPU-minutes."]}}